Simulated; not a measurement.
{"formula": "Nb5Ru6Ge", "space_group": "Immm", "property": "orbital make-up of the electronic states", "method": {"name": "r²SCAN, with Löwdin's projections of the states", "program": "our DFT code", "known_error": "In our tests on 61 crystals, our DFT code and VASP agreed within 0.05 eV on a centre and 1 point on a share nine times in ten, but another choice of orbitals often changes a share by 10 to 60% of itself, and typically moves a centre by 0.1 eV, or by 0.3 for an early metal's d and 0.7 for a metal's p."}, "notes": ["Our DFT code projects the states on free atoms' orbitals, made orthogonal by Löwdin's method, and our own script averages over energy, so counts and shares are approximate.", "A shell's centre is the mean energy of the middle 80% of its filled states, over all its element's atoms, and its marks are the means around their 10% and 90% points. Its count includes its share of the bonds, so a formally empty shell has one too.", "Energies are from the Fermi level, and states are counted down to −12 eV, or −17 for Nb 4d, Ge 4s and Ge 4p. A shell may have gaps between its marks, so its centre is a mean and needn't be a level. Weight in a distant band can pull a mark far out, and the centre too.", "Densities of states are of both spins, and are converged to about 5%, except beside narrow peaks and in dips. Those at the Fermi level are averaged over about 0.1 eV, so beside a steep edge they take in its tail.", "The rest of the states lies in shells that aren't named, such as most elements' outer s, or in no orbital, as between the atoms. Most metals' empty p shells aren't projected on, so their neighbours' counts and shares take in part of that weight."], "values": {"filled_shells": {"Nb 4d": {"electrons_per_atom": 4.0, "centre_eV": -2.89, "lower_mark_eV": -5.0, "upper_mark_eV": -0.5}, "Ru 4d": {"electrons_per_atom": 7.3, "centre_eV": -2.86, "lower_mark_eV": -4.8, "upper_mark_eV": -1.0}, "Ge 4s": {"electrons_per_atom": 1.3, "centre_eV": -9.89, "lower_mark_eV": -10.6, "upper_mark_eV": -3.6}, "Ge 4p": {"electrons_per_atom": 2.8, "centre_eV": -4.5, "lower_mark_eV": -6.1, "upper_mark_eV": -1.3}}, "states_at_the_fermi_level_per_eV_per_atom": 0.76, "mean_states_per_eV_per_atom_in_ranges_from_the_fermi_level": {"−1.5 to 0 eV": 0.82, "−0.3 to 0 eV": 0.71, "0 to 0.3 eV": 0.64, "0 to 1.5 eV": 0.8}, "shares_at_the_fermi_level_percent": {"Nb 4d": 46, "Ru 4d": 40, "Ge 4p": 3, "Ge 4s": 1, "the rest": 10}, "states_at_the_fermi_level_per_eV_per_atom_of_its_element": {"Nb 4d": 0.83, "Ru 4d": 0.62, "Ge 4s": 0.075, "Ge 4p": 0.29}}, "structure": {"cell": {"a": 4.29, "b": 6.738, "c": 12.752}, "sites": [["Nb", "2a", 0, 0, 0], ["Nb", "4i", 0, 0, 0.3261], ["Nb", "4j", 0.5, 0, 0.1474], ["Ru", "4h", 0, 0.2197, 0.5], ["Ru", "8l", 0, 0.2686, 0.1677], ["Ge", "2d", 0.5, 0, 0.5]], "relaxed_in": "r²SCAN", "starting_structure": "a calculated one from the Alexandria database"}, "ground_state": {"method": "r²SCAN", "program": "our DFT code", "energy_above_hull_meV_per_atom": 24, "magnetic_order": "none"}, "notes_on_the_results": {"notes": ["Within 1.5 eV of the Fermi level the density of states, per eV and atom and averaged over about 0.1 eV, is highest (1.48) at +1.25 eV. Within 1.5 eV of the Fermi level it is lowest (0.44) at +0.45 eV."]}, "run_times": {"this_property": ["Our DFT code, r²SCAN single point with density of states (12 atoms, 9×9×9 k-mesh, 16×16×16 k-mesh for the density of states): 57 s on 16 vCPUs (AMD EPYC)."]}}